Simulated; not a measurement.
{"formula": "VRh2Ir", "space_group": "Amm2", "property": "optical response and colour of a metal", "method": {"name": "r²SCAN", "program": "dft", "known_error": "In our tests on 21 metals, its reflectance near 633 nm missed the measured one by 4 percentage points in the median, but by 19 to 28 in copper, TiN and AuAl₂, and in an earlier test by 38 in VN."}, "notes": ["The spectrum is that of independent particles, without local fields or spin–orbit coupling. The free electrons' damping isn't calculated, but taken as 0.1 eV. The transitions between bands are smeared by 0.1 eV, and their lifetimes, which would smooth peaks and dips, are left out.", "A reflectance is a flat surface's at normal incidence, and the colour is that of its mirror reflection in daylight. They and ε are means over polarisations. The film is free-standing and has that mean ε, and the sunlight is AM1.5G. The sphere is far smaller than the wavelength, and a value for a range is a mean over photon energy.", "The lowest plasmon is taken as the first energy at which ε₁ rises through zero with an ε₂ under 2, or under 5 if that zero is sharp. The strongest peak of energy loss can lie far higher. Over 8 eV ε₁ often grazes zero, so the plasmon can be many eV wide, and another zero could have counted. Its energy hasn't been tested against measurement."], "values": {"unscreened_plasma_energy_of_free_electrons_eV": 4.89, "least_unscreened_plasma_energy_over_polarisations_eV": 4.71, "polarisation_of_plasmon_and_onset": "none, as they are those of the mean ε", "lowest_plasmon_eV": 10.53, "interband_onset_eV": null, "reflectance_percent": {"450 nm": 72, "550 nm": 72, "633 nm": 69, "650 nm": 69}, "permittivity_at_633_nm": {"ε1": 6.5, "ε2": 64}, "interband_ε2": {"0.5 eV": 56, "0.75 eV": 48, "1 eV": 40, "1.25 eV": 46, "1.5 eV": 59, "2 eV": 63, "3 eV": 31, "5 eV": 8.3}, "colour_CIELAB": {"L*": 88, "a*": -1, "b*": -1, "C*": 2}, "sunlight_absorbed_by_an_opaque_piece_percent": 32, "daylight_through_a_10_nm_film_percent": 5, "width_of_hyperbolic_range_eV": 0.0, "absorption_of_a_small_sphere_in_water_um2_per_um3": {"400 to 700 nm": 5.4, "700 to 1350 nm": 2.1}, "mean_interband_ε2_from_800_to_2500_nm": 48}, "structure": {"cell": {"a": 4.298, "b": 5.402, "c": 9.326}, "sites": [["V", "2a", 0, 0, 0], ["V", "2b", 0.5, 0, 0.3316], ["Rh", "2a", 0, 0, 0.4982], ["Rh", "2b", 0.5, 0, 0.8326], ["Rh", "4d", 0, 0.249, 0.2503], ["Ir", "4e", 0.5, 0.2492, 0.0823]], "relaxed_in": "r²SCAN", "starting_structure": "a calculated one from the Open Quantum Materials Database"}, "ground_state": {"method": "r²SCAN", "program": "dft", "energy_above_hull_meV_per_atom": 0, "magnetic_order": "none"}, "notes_on_the_results": {"notes": ["The free electrons' plasma energy is 4.89 eV (5.2 along a, 4.7 along b and 4.7 along c). The mean ε₁ first rises through zero at 0.75 eV, but with an ε₂ of 54 that is too damped to count as a plasmon. The lowest zero that is sharp, or has little loss, is the plasmon at 10.53 eV.", "Up to 8 eV, the mean ε₂ of the transitions between bands has a local peak of 64 at 1.8 eV. It is already over 1 at 0.3 eV, the lowest energy that is looked at, so no onset is given. A clear window, in which it stays under 1 just above the plasmon, is looked for only where the plasmon lies under 5 eV.", "At 633 nm, by axis, ε is −0.89 + 76i along a, 10 + 59i along b and 10 + 58i along c. Depending on the polarisation, it reflects 73% along a, 67% along b and 67% along c, a contrast of 5 points by the unrounded values.", "The absorption of a small sphere of it in water has no strong, clear peak between 0.5 and 5 eV, but rises to 45 μm² per μm³ by 5 eV. The sphere's plasmon needs ε₁ near −3.5 and a small ε₂.", "From 1.96 eV to 2.20 eV, ε₁ is negative for one polarisation and positive for another, and that is the widest of several such stretches. But to count as hyperbolic it has to be larger in size than ε₂ in both, and no such range is 0.05 eV wide. Within that stretch it comes nearest at 2.06 eV, where ε is −10 + 70i along a, 6.2 + 59i along b and 8.3 + 60i along c."]}, "run_times": {"this_property": ["r²SCAN single point with independent-particle optics (8 atoms, 576 k-points, 144-point k-mesh for the optics, 140 bands, k·p interpolation between the k-points): 77 s on 4 vCPUs (AMD EPYC)."]}}